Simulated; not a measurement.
{"formula": "YHfGa6", "space_group": "P4/mmm", "property": "relaxed structure and formation energy", "method": {"name": "r²SCAN", "program": "dft", "known_error": "On alloys and other crystals with few anions or none in our tests, it missed measured formation enthalpies by 0.05 eV per atom and volumes by 1.5% on average. Its competing phases and elements may have used any of our builds. Put on one zero, their energies agreed within 0.13 meV per atom in nine of ten, but about one magnetic run in fifty ended in another state."}, "notes": ["A learned potential took the relaxation's first steps, and DFT finished it. No distortion of lower symmetry was looked for, except any that an order of spins or orbitals brings, so the crystal may be unstable against one.", "The values with spin–orbit coupling rest on a further run, with no atom moved. All the others leave it out.", "The hull is built from a list of measured and predicted phases of these elements, in the same method. Most of those were relaxed by a learned potential and then loosely by DFT, which in a few left the potential's cell as it was.", "In our tests the cohesive energies of 22 transition metals missed by 0.4 eV per atom on average, and a compound carries its elements' errors in proportion.", "The states at the Fermi level are averaged over about 0.1 eV.", "A label such as Ga1 counts that element's sites, in the structure's order.", "The formation energy is relative to hcp Y (ferromagnetic in r²SCAN, unlike the real metal; the moments lower that metal by about 40 meV per Y atom), hcp Hf and α-Ga.", "Our list of phases has no other structure of this formula, so none was compared."], "values": {"formation_energy_eV_per_atom": -0.46, "energy_above_hull_meV_per_atom": 41, "cohesive_energy_eV_per_atom": 3.9, "band_gap_eV": 0.0, "states_at_fermi_level_per_eV_per_atom": 0.26, "unenhanced_sommerfeld_coefficient_mJ_per_K2_per_mol_of_atoms": 0.61, "density_g_per_cm3": 7.95, "volume_Å3_per_atom": 17.91, "magnetic_order": "none", "formation_energy_with_spin_orbit_eV_per_atom": -0.458, "band_gap_with_spin_orbit_eV": 0.0, "states_at_fermi_level_with_spin_orbit_per_eV_per_atom": 0.26, "dimensions_of_bonding": 3, "is_polar": false, "nearest_neighbours_Å": {"Ga–Ga": 2.88, "Hf–Ga": 2.88, "Y–Ga": 2.94}, "neighbours": {"Y": "12 Ga (4 at 2.94 and 8 at 2.99 Å) [cuboctahedron]", "Hf": "12 Ga (8 at 2.88 and 4 at 2.94 Å) [cuboctahedron]", "Ga1": "4 Y at 2.94 Å and 8 Ga at 2.99 Å [cuboctahedron]", "Ga2": "8 Ga at 2.88 Å and 4 Hf at 2.94 Å [cuboctahedron]", "Ga3": "2 Hf at 2.88 Å, 8 Ga (2 at 2.88, 4 at 2.94 and 2 at 2.99 Å) and 2 Y at 2.99 Å [cuboctahedron]"}, "lowest_mixture_of_other_formulas": [{"formula": "HfGa3", "space_group": "I4/mmm", "share_of_atoms": 0.5, "formation_energy_eV_per_atom": -0.412, "structure_is_from": "the Materials Project"}, {"formula": "Y3Ga8", "space_group": "C2/m", "share_of_atoms": 0.412, "formation_energy_eV_per_atom": -0.64, "structure_is_by_analogy": true}, {"formula": "YGa6", "space_group": "P4/nbm", "share_of_atoms": 0.087, "formation_energy_eV_per_atom": -0.345, "structure_is_from": "the Materials Project"}], "energy_above_that_mixture_meV_per_atom": 41}, "structure": {"cell": {"a": 4.154, "c": 8.299}, "sites": [["Y", "1a", 0, 0, 0], ["Hf", "1b", 0, 0, 0.5], ["Ga", "1c", 0.5, 0.5, 0], ["Ga", "1d", 0.5, 0.5, 0.5], ["Ga", "4i", 0, 0.5, 0.2592]], "relaxed_in": "r²SCAN", "before_relaxation": {"source": "a calculated one from the Alexandria database", "space_group": "P4/mmm", "cell": {"a": 4.206, "c": 8.352}, "sites": [["Y", "1a", 0, 0, 0], ["Hf", "1b", 0, 0, 0.5], ["Ga", "1c", 0.5, 0.5, 0], ["Ga", "1d", 0.5, 0.5, 0.5], ["Ga", "4i", 0, 0.5, 0.2592]]}}, "notes_on_the_results": {"notes": ["The relaxed crystal is itself among the listed phases, one from Alexandria.", "No moments survive from a start with parallel spins."]}, "run_times": {"relaxation_and_ground_state": ["The learned potential PET-MAD, first guess at the structure, which DFT may not use (8 atoms): 12 s on 4 vCPUs (AMD EPYC).", "r²SCAN single point, 4 runs (8 atoms): from 7 s (216 k-points, spin-polarised, light settings) to 14 s (576 k-points) on 4 vCPUs (AMD EPYC), summing to 37 s.", "r²SCAN relaxation (8 atoms, 294 k-points, 4 steps): 9 s on 4 vCPUs (AMD EPYC).", "r²SCAN relaxation (8 atoms, 576 k-points, 4 steps): 8 s on 16 vCPUs (AMD EPYC).", "r²SCAN single point with band energies (8 atoms, 294 k-points, bands at 160 k-points): 15 s on 4 vCPUs (AMD EPYC).", "r²SCAN single point with density of states (8 atoms, 128 k-points, 1,024-point k-mesh for the density of states): 17 s on 4 vCPUs (AMD EPYC).", "r²SCAN+SOC single point with density of states (8 atoms, 128 k-points, 1,024-point k-mesh for the density of states): 17 s on 16 vCPUs (AMD EPYC).", "Together these used 13 vCPU-minutes."]}}